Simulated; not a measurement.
{"step": "CH3OH* + I* → CH3O* + HI*", "covered_by": "I*, 6 in the cell, or 5.4 a nm²", "face": "Mo(321)", "about": "Part of a network of reactions for the thermal atomic layer deposition of Mo on itself. The slab was cut from the crystal at rev-vdW-DF2's lattice (a = 3.149 Å), and is 8.2 Å thick, with its lowest 45% of atoms held. It has narrow (110) terraces, between close-packed steps. In rev-vdW-DF2's tests of this slab with Cl, CO and an adatom, a finer k-mesh than the energies' moved an energy of adsorption by up to 0.02 eV (0.9%), a wider cell (where the site was the same) by 0.010 eV (0.5%), and more held layers by 0.007 eV (0.4%), where the percentages are of those energies' mean size.", "method": "Plane-wave PAW DFT in our DFT code. rev-vdW-DF2 made the structures and vibrations, from starts that learned potentials proposed, and r²SCAN+rVV10, optB88-vdW and RPBE are single points on those structures. optB88-vdW is close kin to rev-vdW-DF2, so their agreement shows little. RPBE has no dispersion, so it binds large fragments too weakly, to the slab and to each other. A star marks what is adsorbed. Energies are electronic, with no zero-point energy unless they say so. PET-MAD ran with D3 dispersion. The slab is Mo66, with its lowest 30 atoms held, in a cell of 1.11 nm² by 25 Å, with a dipole correction. Its k-mesh is 2×2 shifted for structures and 3×3 for energies, which are extrapolated from a Gaussian smearing of 0.2 eV. Each energy had a search for lower electronic states. rev-vdW-DF2's also tested for a magnet, and the other methods have spin only where it found one. In a bond or a structure the slab's atoms are marked (s) and the layer's (l), and z is from the slab's highest atom under the layer alone. Atoms count as bonded within 1.22 times the sum of their covalent radii plus 0.1 Å, and hollows of different stacking aren't told apart. Wavenumbers are with the slab held still, so by the reduced mass the stretch of a bond to one of its atoms is too low, by up to about half where that atom is much the lighter. The layer is held still too, so the stretch of a heavy atom's bond to one of its light atoms can be several times too low. The layer's copies are spectators, and whatever the equation names is added to them. Every structure has that same count, which stay whole on the slab but are arranged anew, and its energy is taken against the layer alone, as its own search arranged it, which needn't be the lowest way. What is added can squeeze the spectators into the rest of a small cell, which can cost more than on a wide face at this coverage. Only a metal atom that is added, bare or in a complex, may bond to spectators, and not if one of its ligands is their like. Any other bond to one counts as another species, and so as another step. Whether such a layer would form, or last at a process's temperature, isn't tested here. Each reactant and product is at its lowest found, in a cell of its own with the whole layer.", "the_layer_alone_in_rev-vdW-DF2": {"copies_by_their_bonds": {"I to 3 Mo": 3, "I to 2 Mo": 3}}, "search": "The learned potential PET-MAD began 18 scans and 40 guesses with the bonds half made, tried tops in 64 further arrangements of the spectators, and refined the lowest. DFT tried 3 of its lowest paths, and a lower one may exist. Moves between sites, of the spectators too, are taken to be faster than the step.", "known_errors": ["Against 15 barriers of small molecules on Ru, Rh, Ir and NiAl, derived from measurements (three are those of functionals that match molecular beams, one of them RPBE), the mean absolute error was 0.41 eV (46% of the mean size) in rev-vdW-DF2, 0.50 (55%) in r²SCAN+rVV10, 0.35 (39%) in optB88-vdW and 0.16 (18%) in RPBE. On average rev-vdW-DF2 put the 7 from the gas 0.56 eV (77%) too low, the 5 splittings on the surface 0.29 eV (31%) too low and the 3 recombinations 0.28 eV (22%) too high. In rev-vdW-DF2, 29 differences between them of over 0.2 eV (0.87 on average) were 58% off, and 86% had the right sign. So rev-vdW-DF2 missed our pass mark (0.2 eV and 25%, with differences under 50% off and 85% right in sign). RPBE met it. Trends between faces are barely tested. No measured case had a halogen, a precursor or a large ligand, or was on Mo or a silicide.", "That check is of clean faces. Among spectators only two values were checked, water's binding among O on Ru and CO's barrier to burning among O on Rh (with 0.44 of a layer, against the measured 0.5), and the mean absolute error was 0.18 eV (20% of the mean size) in rev-vdW-DF2, 0.33 (37%) in r²SCAN+rVV10, 0.18 (21%) in optB88-vdW and 0.27 (30%) in RPBE. These are too few for a pass.", "A lower arrangement may exist. A fragment that is no step's reactant has seldom had such a start.", "Of 161 random states and tops on covered faces, a search twice as long from another seed found one lower by over 0.1 eV for 29 (18%), by 1.12 eV at most, and only a higher one for 25. It found one for 1 of the 2 that had none.", "In 14 random cases with no spin in the narrower cells, VASP's r²SCAN+rVV10 gave the saddles' heights over their two ends within 0.008 eV of this program's on average (1.0% of their mean size), and 0.04 eV at worst."], "outcome": "The top is a saddle that was converged on DFT's forces, with a negative curvature along its mode. DFT relaxations from its two sides gave the structures before and after it. Those could stop at 0.05 eV/Å, so either may be a shelf and no true minimum.", "top_above_the_reactants_eV": {"covered": {"rev-vdW-DF2": 0.55, "r²SCAN+rVV10": 0.59, "optB88-vdW": 0.46, "RPBE": 0.54, "range": "0.13 eV, 24% of their mean size (0.13 eV without RPBE)"}, "clean": {"rev-vdW-DF2": 0.88, "r²SCAN+rVV10": 1.04, "optB88-vdW": 0.86, "RPBE": 1.08}}, "top_above_the_products_eV": {"covered": {"rev-vdW-DF2": 0.21, "r²SCAN+rVV10": 0.21, "optB88-vdW": 0.27, "RPBE": 0.69, "range": "0.48 eV, 139% of their mean size (0.06 eV without RPBE)"}, "clean": {"rev-vdW-DF2": 0.14, "r²SCAN+rVV10": 0.16, "optB88-vdW": 0.16, "RPBE": 0.32}}, "reaction_energy_eV": {"covered": {"rev-vdW-DF2": 0.34, "r²SCAN+rVV10": 0.39, "optB88-vdW": 0.19, "RPBE": -0.14, "range": "0.53 eV, 200% of their mean size (0.20 eV without RPBE)", "signs": "differ, but only by RPBE's"}, "clean": {"rev-vdW-DF2": 0.74, "r²SCAN+rVV10": 0.88, "optB88-vdW": 0.7, "RPBE": 0.76}}, "rise_of_the_top_from_the_clean_face_eV": {"rev-vdW-DF2": 1.54, "r²SCAN+rVV10": 1.6, "optB88-vdW": 1.5, "RPBE": 1.99, "range": "0.49 eV, 30% of their mean size (0.10 eV without RPBE)", "signs": "agree"}, "rates": {"about": "By transition-state theory, at kT/h over the highest in free energy of the top and the two sides, with no tunnelling, diffusion or count of equivalent paths. Where two fragments meet, a constant is per site, and is to be multiplied by both coverages. The adsorbate's atoms vibrate harmonically on a rigid slab, with imaginary modes and those under 50 cm⁻¹ raised to that, which understates the entropy of what is loosely bound. They leave out the layer's own vibrations and the entropy of its arrangements.", "°C": [200, 300, 400], "forward": {"rev-vdW-DF2_zero_point_change_to_the_top_eV": -0.14, "rev-vdW-DF2_prefactor_over_the_top_at_300_°C_per_s": "5.9e+12", "log10_rate_constant_per_s": {"rev-vdW-DF2": [8.3, 9.1, 9.7], "r²SCAN+rVV10": [7.9, 8.8, 9.4], "optB88-vdW": [9.3, 9.9, 10.4], "RPBE": [8.4, 9.2, 9.8], "range": [1.4, 1.1, 1.0], "range_without_RPBE": [1.4, 1.1, 1.0]}}, "backward": {"rev-vdW-DF2_zero_point_change_to_the_top_eV": 0.02, "rev-vdW-DF2_prefactor_over_the_top_at_300_°C_per_s": "3.2e+11", "log10_rate_constant_per_s": {"rev-vdW-DF2": [9.0, 9.4, 9.7], "r²SCAN+rVV10": [9.1, 9.5, 9.8], "optB88-vdW": [8.4, 8.9, 9.3], "RPBE": [4.0, 5.3, 6.2], "range": [5.1, 4.2, 3.6], "range_without_RPBE": [0.7, 0.6, 0.5]}}}, "in_rev-vdW-DF2": {"apart": {"CH3OH*": "O to 2 Mo", "I*": "I to 3 Mo", "CH3O*": "O to 2 Mo", "HI*": "it lies clear of the slab"}, "along_the_path": {"before": {"eV_against_the_top_on_the_structures_mesh": -0.47, "parting_O5–H6_Å": 1.02, "forming_H6–I7_Å": 2.26, "bonded": "O to 2 Mo; I to 1 Mo"}, "top": {"eV_against_the_top_on_the_structures_mesh": 0.0, "parting_O5–H6_Å": 2.28, "forming_H6–I7_Å": 1.66, "bonded": "O to 2 Mo; I to 1 Mo"}, "after": {"eV_against_the_top_on_the_structures_mesh": -0.01, "parting_O5–H6_Å": 2.82, "forming_H6–I7_Å": 1.67, "bonded": "O to 2 Mo; I to 1 Mo"}}, "at_the_top": {"bonds_to_the_slab_Å": {"O5–Mo(s)": [2.08, 2.09], "I7–Mo(s)": [2.85]}, "own_bonds_Å": {"C1–H2": 1.1, "C1–H3": 1.1, "C1–H4": 1.1, "C1–O5": 1.43, "H6–I7": 1.66}, "bader_charge_e": -0.56, "bader_charges_e": {"C1": 0.47, "H2": 0.02, "H3": 0.02, "H4": 0.02, "O5": -1.14, "H6": -0.04, "I7": 0.09}, "work_function_eV": {"the_layer_alone": 4.39, "with_it": 4.2}, "wavenumbers_cm-1": "163i 51 61 84 111 170 196 303 347 424 469 994 1118 1129 1410 1428 1433 1992 2924 2998 3009", "to_the_nearest_spectators_Å": ["H4–I(l) 2.78", "H6–I(l) 3.04", "I7–I(l) 3.73"], "structure_Å": "C1 0.00 0.00 3.06; H2 -0.74 -0.76 3.34; H3 -0.31 0.98 3.45; H4 0.98 -0.27 3.48; O5 0.11 0.08 1.63; H6 1.76 1.61 2.03; I7 3.41 1.42 1.93; Mo(s) -1.12 0.76 0.11; Mo(s) 0.87 -1.12 0.09; Mo(s) 3.81 2.13 -0.80; I(l) 1.98 -2.65 2.44; I(l) 0.00 3.93 1.17; I(l) 7.08 1.71 2.51"}}, "notes": ["HI* is bound differently on the clean face (I to 2 Mo), so the two faces' values are of unlike states."], "run_times": ["a search for a fragment's layers with the learned potential PET-MAD (78 atoms): 1,413 s on 16 vCPUs (AMD EPYC).", "anneals by molecular dynamics, and relaxations with a learned potential, and not DFT (72 atoms): 88 s on one shared H100.", "relaxations with a learned potential, and not DFT (72 atoms): 1 s on one shared H100.", "rev-vdW-DF2 relaxation of a slab in our DFT code, 4 runs (72 atoms): 96 to 113 s each on 16 vCPUs (AMD EPYC).", "rev-vdW-DF2 single point on a slab in our DFT code, with a search for lower electronic states, 3 runs (72 to 79 atoms): 29 to 1,386 s each on 16 vCPUs (AMD EPYC, Intel Xeon).", "a search for a fragment's poses with the learned potential PET-MAD (72 atoms): 202 s on 16 vCPUs (Intel Xeon).", "a search for a step's saddles with the learned potential PET-MAD, 2 runs (73 to 79 atoms): 791 to 1,119 s each on 16 vCPUs (Intel Xeon).", "a search for a fragment's poses among spectators with the learned potential PET-MAD (78 atoms): 271 s on 16 vCPUs (Intel Xeon).", "rev-vdW-DF2 search for a saddle and its ends in our DFT code, with the learned potential PET-MAD choosing the steps (79 atoms): 672 s on 16 vCPUs (AMD EPYC).", "r²SCAN+rVV10 single point on a slab in our DFT code, with a search for lower electronic states, 2 runs (72 to 79 atoms): 185 to 238 s each on 16 vCPUs (AMD EPYC).", "optB88-vdW single point on a slab in our DFT code, with a search for lower electronic states, 2 runs (72 to 79 atoms): 57 to 90 s each on 16 vCPUs (AMD EPYC).", "RPBE single point on a slab in our DFT code, with a search for lower electronic states, 2 runs (72 to 79 atoms): 70 to 155 s each on 16 vCPUs (AMD EPYC, Intel Xeon).", "rev-vdW-DF2 force constants of an adsorbate by finite differences in our DFT code, 2 runs (79 atoms): 281 to 618 s each on 16 vCPUs (AMD EPYC, Intel Xeon)."]}